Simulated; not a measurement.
{"formula": "Li3TaSeS3", "space_group": "R3m", "property": "orbital make-up of the electronic states", "method": {"name": "r²SCAN+rVV10, with Löwdin's projections of the states", "program": "our DFT code", "known_error": "In our tests on 61 crystals, our DFT code and VASP agreed within 0.05 eV on a centre and 1 point on a share nine times in ten, but another choice of orbitals often changes a share by 10 to 60% of itself, and typically moves a centre by 0.1 eV, or by 0.3 for an early metal's d and 0.7 for a metal's p."}, "notes": ["Our DFT code projects the states on free atoms' orbitals, made orthogonal by Löwdin's method, and our own script averages over energy, so counts and shares are approximate.", "A shell's centre is the mean energy of the middle 80% of its filled states, over all its element's atoms, and its marks are the means around their 10% and 90% points. Its count includes its share of the bonds, so a formally empty shell has one too.", "Energies are from the valence-band top, and states are counted down to −17 eV. A shell may have gaps between its marks, so its centre is a mean and needn't be a level. Weight in a distant band can pull a mark far out, and the centre too.", "The shares of the highest filled and the lowest empty state are means over any states that are degenerate with them. Those within 0.3 eV can differ, since a flatter band nearby can outweigh that state.", "The rest of the states lies in shells that aren't named, such as most elements' outer s, or in no orbital, as between the atoms. Most metals' empty p shells aren't projected on, so their neighbours' counts and shares take in part of that weight.", "These states are calculated without spin–orbit coupling, which would split Se 4p and Ta 5d.", "The remaining notes are on the crystal's structure and ground state.", "The gap in r²SCAN+rVV10 is typically 20 to 30% too narrow, by our tests."], "structure": {"cell": {"a": 8.664, "c": 10.182}, "sites": [["Li", "9b", 0.1638, 0.8362, 0], ["Ta", "3a", 0, 0, 0.1698], ["Se", "3a", 0, 0, 0.4052], ["S", "9b", 0.1913, 0.8087, 0.7601]], "relaxed_in": "r²SCAN+rVV10", "starting_structure": "a calculated one from the Open Quantum Materials Database"}, "values": {"filled_shells": {"Ta 5d": {"electrons_per_atom": 3.8, "centre_eV": null, "lower_mark_eV": null, "upper_mark_eV": -1.6}, "Se 4p": {"electrons_per_atom": 4.7, "centre_eV": -0.97, "lower_mark_eV": -2.2, "upper_mark_eV": -0.2}, "S 3p": {"electrons_per_atom": 4.8, "centre_eV": -1.53, "lower_mark_eV": -2.5, "upper_mark_eV": -0.3}}, "shares_within_0.3_eV_of_the_valence_band_top_percent": {"S 3p": 54, "Se 4p": 43, "Ta 5d": 1, "the rest": 2}, "shares_within_0.3_eV_of_the_conduction_band_bottom_percent": {"Ta 5d": 61, "S 3p": 20, "Se 4p": 7, "the rest": 13}, "shares_of_the_highest_filled_state_percent": {"S 3p": 62, "Se 4p": 36, "the rest": 1}, "shares_of_the_lowest_empty_state_percent": {"Ta 5d": 57, "S 3p": 18, "Se 4p": 6, "the rest": 20}}, "ground_state": {"method": "r²SCAN+rVV10", "program": "our DFT code", "energy_above_hull_meV_per_atom": 87, "magnetic_order": "none"}, "notes_on_the_results": {"notes": ["Part of Ta 5d lies far down, among the s bands, which pull its lower mark down to −7.7 eV, and can pull its centre too, which comes out at −2.29 eV, so neither is given as a value."]}, "run_times": {"this_property": ["Our DFT code, r²SCAN+rVV10 single point with density of states (8 atoms, 4×4×4 k-mesh, 9×9×9 k-mesh for the density of states): 8 s on 16 vCPUs (AMD EPYC)."]}}